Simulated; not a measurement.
{"formula": "LiAg5F8", "space_group": "C2", "property": "effective masses", "method": {"name": "r²SCAN without spin–orbit coupling or phonons, as the bare bands' conductivity masses, averaged over each edge's carriers at 300 K", "program": "The DFT code and BoltzTraP2 26.3.1"}, "notes": ["A carrier's mass is the harmonic mean over directions.", "The distance to the next band is the least at one k-point, among the states within 0.1 eV of the edge.", "The moments are held in their order, which a real crystal may have lost at 300 K. Another order, even of nearly the same energy, can halve or double a heavy mass.", "Coordinates of k are in the reciprocal axes of the conventional cell.", "The remaining notes are on the crystal's structure and ground state.", "r²SCAN can choose the wrong magnetic order, or give one to a crystal that really has none."], "caution": "Some of these results are doubtful; see the notes after them.", "structure": {"cell": {"a": 9.539, "b": 6.957, "c": 6.952, "beta": 126.56}, "sites": [["Li", "2a", 0, 0, 0], ["Ag", "2b", 0, 0.8988, 0.5], ["Ag", "4c", 0.1684, 0.5063, 0.9445], ["Ag", "4c", 0.214, 0.2442, 0.5304], ["F", "4c", 0.0439, 0.8172, 0.8395], ["F", "4c", 0.0933, 0.2065, 0.7848], ["F", "4c", 0.1528, 0.4643, 0.2327], ["F", "4c", 0.2494, 0.0509, 0.2759]], "relaxed_in": "r²SCAN", "starting_structure": "a calculated one from the Alexandria database"}, "values": {"electron_mass_mₑ": 9.1, "electron_masses_by_direction_mₑ": {"at 18° from c": 5.1, "along b": 14, "at 18° from the normal to the bc plane": 15}, "electron_density_of_states_mass_mₑ": 12, "effective_density_of_conduction_states_at_300_K_per_cm3": 1e+21, "conduction_bottom_at": "near k = (0.82, 0.19, 0.01)", "distance_to_the_next_conduction_band_of_its_spin_eV": 1.93, "hole_mass_mₑ": 6.1, "hole_masses_by_direction_mₑ": {"at 18° from c": 4.5, "along b": 5.7, "at 18° from the normal to the bc plane": 11}, "hole_density_of_states_mass_mₑ": 6.9, "effective_density_of_valence_states_at_300_K_per_cm3": 4.5e+20, "valence_top_at": "Γ", "distance_to_the_next_valence_band_of_its_spin_eV": 0.04}, "ground_state": {"method": "r²SCAN", "program": "dft", "energy_above_hull_meV_per_atom": 33, "magnetic_order": "antiferromagnetic", "kind_of_order_is_decided_in_this_method": false}, "notes_on_the_results": {"notes": ["The conduction band comes within 0.02 eV of its bottom at a point near k = (0.78, 0.2, 0.02) too.", "HSE06 puts the conduction bottom at zone-boundary point k = (1, 0, 0), so the electrons' masses may differ from these.", "The gap of these bands, 0.44 eV, is well under HSE06's, 1.42, so their edges may be other states than the real ones, or have other shapes.", "The remaining notes are on the crystal's structure and ground state.", "The crystal's relaxation began in space group I-4 with 14 atoms in the primitive cell, and didn't keep that symmetry.", "Against the structure on which the magnetic orders were first compared, the lowest one's relaxation strains the crystal by up to 10.9% and shifts atoms by up to 0.86 Å.", "Without a U, the gap in r²SCAN of a compound with moments on an open d shell can be several times too narrow."], "on_the_method": {"known_error": "We have no test on magnets or on bands as narrow as its electrons' and holes', whose masses depend strongly on the functional, and whose real carriers often hop as small polarons."}}, "run_times": {"this_property": ["r²SCAN single point with band energies, 5 runs (14 atoms, 8×8×8 k-mesh, spin-polarised): from 78 s (bands at 148 k-points) to 3.0 min (bands at 320 k-points) on 16 vCPUs (Intel Xeon), summing to 10 min.", "BoltzTraP2, band interpolation and Boltzmann transport (14 atoms, 12 bands, 417 irreducible k-points): 8 s on 4 vCPUs (Intel Xeon).", "Together these used 2.7 vCPU-hours."]}}